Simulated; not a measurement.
{"material": "Hf0.5Zr0.5O2 with Mo on 12.5% of the cation sites and compensating vacancies on 6.25% of the cation sites, stress-free", "wanted": "its permittivity, stiffness and piezoelectric constants", "series": ["Hf0.5Zr0.5O2 with 2n Mo on cation sites and n cation vacancies, in a cell of 32 formula units, stress-free: the number n changes", "Fluorite oxides with 4 Mo on cation sites and 2 cation vacancies, in a cell of 32 formula units, stress-free: the host changes"], "method": "Plane-wave PAW DFT in our DFT code, at 0 K, in a neutral periodic cell of 32 formula units, Zr14Hf12Mo4O64, with a smooth cutoff centred at 570 eV (510 in HSE06). Structures were searched with the learned potential PET-MAD, and relaxed on the forces of r²SCAN+rVV10. The cations are in one fixed quasi-random arrangement. Vacancies and guest anions are on the lowest sites that a search of each stress-free phase found. The search for the tetragonal phase leans against forms in which Hf and Zr lose their eighth bond, so such a form can lie lower. The cell's edges are relaxed and its angles held, but for the monoclinic one. Values in r²SCAN, PBEsol, LDA and HSE06 are each relaxed again in that functional, on its own lattice. Gaps are between the last filled and the first empty level on four k-points that include Γ, after a search for lower electronic states. Optical permittivities and Born charges are by perturbation theory, on k-points that our DFT code refines. The ions' harmonic response, the stiffness and the Berry phases are by finite differences on the k-point (¼, ¼, ¼), and in HSE06 on those four points.", "definitions": "Permittivities are relative and at fixed strain, stiffnesses are at fixed field, and piezoelectric constants are the proper ones. All are those of one domain, with no part from moving walls, hopping defects or a change of phase. Axes 1, 2 and 3 are x, y and z, which lie along or near each cell's a, b and c. In the polar phase a is the long axis, and c points along the polarisation as counted from the fluorite structure. The tetragonal phase has a cell like the fluorite's, and its fourfold axis is that of its largest shift, which is usually a. d33f is along c, with the plane across it clamped. A mean is a third of the trace. The effective polar frequency is that at which one vibration with all the Born charges' strength would give the ions' part of the permittivity. The shifts are means along axis 3, for a field or a strain along it, and linearity is tested only there. Coordinations are Hoppe's effective ones.", "known_errors": ["Mean errors of r²SCAN+rVV10 against measurements at room temperature, with marks that were set beforehand: monoclinic and polar fluorites' static permittivity, 17% on 4 values (mark 25%); bulk yttria-stabilised zirconia's static permittivity, 21% on 4 values (mark 20%) and 44% on 1 change with doping, which misses; doped tetragonal and cubic films' static permittivity, 41% on 6 values (mark 25%), which misses; yttria-stabilised zirconia's optical permittivity, 9% on 1 value (mark 10%).", "For HfO2 and its alloys alone, the sizes were off by these amounts: static permittivity −31 to +145% (8 values).", "For ZrO2 and its alloys alone, the sizes were off by these amounts: static permittivity −11 to +27% (6 values); optical permittivity +9% (1 value).", "Laboratories differ by up to about half on these permittivities. Stiffnesses, piezoelectric constants, strained films and uncompensated vacancies weren't checked against measurements.", "Against denser k-meshes, in one or two doped cells, the semilocal permittivities, stiffnesses and e33 moved by 0.2% at most, and the shears' e by under 2%, but the one k-point splits tetragonal HfO2's two equal principal values by up to 6%.", "In 16 polar cells VASP, along our DFT code's patterns of shifts, differed on average by 2.9% in the ions' part of ε33, 3.7% in e33 and 0.6% in C33.", "In 3 doped hafnias, the standard deviation between two or three quasi-random arrangements was 0 to 2% in the monoclinic phase's mean static permittivity, 1 to 5% in the polar one's, 18 to 39% in the tetragonal one's and 7 to 43% in e33.", "In 5 doped zirconias, the standard deviation between two or three quasi-random arrangements was 0 to 1% in the monoclinic phase's mean static permittivity, 1 to 10% in the polar one's, 2 to 7% in the tetragonal one's and 3 to 32% in e33."], "doubts": ["Some of these results are doubtful; see the notes after them."], "phases": {"polar orthorhombic (Pca2₁)": {"mean_static_permittivity": {"r²SCAN+rVV10": 27.8, "r²SCAN": 28.6, "PBEsol": 29.0, "LDA": 26.4}, "static_permittivity_11_22_33": {"r²SCAN+rVV10": [23.1, 27.8, 32.5], "r²SCAN": [24.2, 28.1, 33.4], "PBEsol": [25.0, 29.1, 33.0], "LDA": [23.3, 26.8, 29.1]}, "mean_optical_permittivity": {"r²SCAN+rVV10": 5.08, "r²SCAN": 5.01, "PBEsol": 5.56, "LDA": 5.77}, "e33_C_per_m2": {"r²SCAN+rVV10": -1.21, "r²SCAN": -1.26, "PBEsol": -0.95, "LDA": -2.48}, "e31_C_per_m2": {"r²SCAN+rVV10": -2.17, "r²SCAN": -2.33, "PBEsol": -1.85, "LDA": -3.51}, "e32_C_per_m2": {"r²SCAN+rVV10": -1.18, "r²SCAN": -1.18, "PBEsol": -0.94, "LDA": -2.06}, "e15_C_per_m2": {"r²SCAN+rVV10": -0.28, "r²SCAN": -0.54, "PBEsol": -0.19, "LDA": -0.48}, "e24_C_per_m2": {"r²SCAN+rVV10": 0.27, "r²SCAN": 0.14, "PBEsol": 0.31, "LDA": 0.52}, "d33_pm_per_V": {"r²SCAN+rVV10": -1.6, "r²SCAN": -11.3, "PBEsol": -0.8, "LDA": -9.2}, "d31_pm_per_V": {"r²SCAN+rVV10": -10.2, "r²SCAN": -33.5, "PBEsol": -8.6, "LDA": -20.4}, "d32_pm_per_V": {"r²SCAN+rVV10": -0.4, "r²SCAN": 7.5, "PBEsol": -0.2, "LDA": 0.5}, "d15_pm_per_V": {"r²SCAN+rVV10": -10.8, "r²SCAN": -112.4, "PBEsol": -7.4, "LDA": -12.3}, "d24_pm_per_V": {"r²SCAN+rVV10": 6.8, "r²SCAN": 16.3, "PBEsol": 7.9, "LDA": 5.4}, "d33f_pm_per_V": {"r²SCAN+rVV10": -3.94, "r²SCAN": -4.72, "PBEsol": -3.01, "LDA": -10.36}, "C11_C22_C33_GPa": {"r²SCAN+rVV10": [195, 287, 287], "r²SCAN": [166, 276, 269], "PBEsol": [196, 277, 276], "LDA": [213, 299, 270]}, "C23_C13_C12_GPa": {"r²SCAN+rVV10": [108, 56, 93], "r²SCAN": [101, 36, 85], "PBEsol": [107, 61, 96], "LDA": [79, 34, 87]}, "C44_C55_C66_GPa": {"r²SCAN+rVV10": [59, 26, 73], "r²SCAN": [49, 25, 68], "PBEsol": [58, 25, 68], "LDA": [69, 65, 103]}, "Hill_bulk_and_shear_moduli_GPa": {"r²SCAN+rVV10": [138, 58], "r²SCAN": [89, 39], "PBEsol": [138, 55], "LDA": [121, 81]}, "gap_eV": {"r²SCAN+rVV10": 2.1, "r²SCAN": 2.19, "PBEsol": 1.86, "LDA": 1.54}, "lattice_constants_A": {"r²SCAN+rVV10": [5.403, 4.989, 5.089], "r²SCAN": [5.444, 4.998, 5.109], "PBEsol": [5.397, 4.983, 5.085], "LDA": [5.228, 4.952, 5.002]}, "no_value": {"HSE06": "It relaxed to a structure nearer to the Pbcn phase. It ended 0.31 Å rms from the pure Pbcn phase, with 4 atoms over 0.7 Å from its sites, and 35% of the way to the polar phase."}, "what_explains_them_in_r²SCAN+rVV10": {"volume_per_cation_site_A3": 34.29, "density_g_per_cm3": 7.304, "by_element": {"Mo": {"coordination": 5.2, "bond_A": 1.881, "bader_charge_e": 2.88, "mean_born_charge_e": 6.71, "shift_against_O_pm_per_MV_per_cm": 1.01, "shift_against_O_pm_per_percent_of_strain": -0.25}, "Hf": {"coordination": 6.2, "bond_A": 2.109, "bader_charge_e": 2.72, "mean_born_charge_e": 5.36, "shift_against_O_pm_per_MV_per_cm": 1.04, "shift_against_O_pm_per_percent_of_strain": -1.08}, "Zr": {"coordination": 6.1, "bond_A": 2.116, "bader_charge_e": 2.69, "mean_born_charge_e": 5.43, "shift_against_O_pm_per_MV_per_cm": 1.29, "shift_against_O_pm_per_percent_of_strain": -1.17}, "O": {"coordination": 2.8, "bond_A": 2.06, "bader_charge_e": -1.28, "mean_born_charge_e": -2.61}}, "largest_shear_stress_that_the_held_shape_leaves_GPa": 1.3, "anions'_mean_polar_shift_A": 0.183, "vacancies'_and_guest_anions'_sites": [{"what": "cation vacancy", "bonded_sites": ["O", "O", "O", "O", "O", "O", "O"], "nearest_dopant_A": 3.6, "nearest_vacancy_A": 7.4}, {"what": "cation vacancy", "bonded_sites": ["O", "O", "O", "O", "O", "O", "O"], "nearest_dopant_A": 3.7, "nearest_vacancy_A": 7.4}], "effective_polar_frequency_per_cm": 284, "ions'_part_of_the_permittivity_33": {"linear": 27.4, "between fields of ±1 MV/cm": 27.6}, "with_the_ions_clamped": {"e33_C_per_m2": 0.36, "C33_GPa": 419}, "ions'_part_of_e33_C_per_m2": {"linear": -1.56, "between strains of ±0.5%": -1.58}}}, "tetragonal (P4₂/nmc)": {"mean_static_permittivity": {"r²SCAN+rVV10": 31.9, "r²SCAN": 31.5, "PBEsol": 32.6, "LDA": 32.4, "HSE06": 30.8}, "static_permittivity's_principal_values": {"r²SCAN+rVV10": [24.0, 33.4, 38.2], "r²SCAN": [23.7, 34.4, 36.6], "PBEsol": [25.0, 35.3, 37.5], "LDA": [25.9, 31.7, 39.5], "HSE06": [23.1, 33.9, 35.5]}, "mean_optical_permittivity": {"r²SCAN+rVV10": 5.1, "r²SCAN": 5.04, "PBEsol": 5.57, "LDA": 5.66, "HSE06": 4.63}, "Hill_bulk_and_shear_moduli_GPa": {"r²SCAN+rVV10": [155, 59]}, "gap_eV": {"r²SCAN+rVV10": 2.41, "r²SCAN": 2.46, "PBEsol": 2.13, "LDA": 2.1, "HSE06": 3.68}, "lattice_constants_A": {"r²SCAN+rVV10": [5.064, 5.072, 5.254], "r²SCAN": [5.078, 5.085, 5.283], "PBEsol": [5.062, 5.066, 5.249], "LDA": [5.02, 5.025, 5.172], "HSE06": [5.073, 5.079, 5.281]}, "share_of_Hf_and_Zr_with_eight_bonds_of_those_that_vacancies_allow": {"r²SCAN+rVV10": 0.42, "r²SCAN": 0.31, "PBEsol": 0.35, "LDA": 0.46, "HSE06": 0.27}, "what_explains_them_in_r²SCAN+rVV10": {"volume_per_cation_site_A3": 33.74, "density_g_per_cm3": 7.424, "by_element": {"Mo": {"coordination": 4.8, "bond_A": 1.849, "bader_charge_e": 2.85, "mean_born_charge_e": 6.39, "shift_against_O_pm_per_MV_per_cm": 0.73}, "Hf": {"coordination": 6.6, "bond_A": 2.13, "bader_charge_e": 2.74, "mean_born_charge_e": 5.4, "shift_against_O_pm_per_MV_per_cm": 0.75}, "Zr": {"coordination": 6.3, "bond_A": 2.134, "bader_charge_e": 2.69, "mean_born_charge_e": 5.41, "shift_against_O_pm_per_MV_per_cm": 0.89}, "O": {"coordination": 2.8, "bond_A": 2.066, "bader_charge_e": -1.28, "mean_born_charge_e": -2.6}}, "largest_shear_stress_that_the_held_shape_leaves_GPa": 0.6, "anions'_mean_tetragonal_shift_along_a_b_c_A": [0.09, 0.06, 0.3], "vacancies'_and_guest_anions'_sites": [{"what": "cation vacancy", "bonded_sites": ["O", "O", "O", "O", "O", "O", "O", "O"], "nearest_dopant_A": 3.6, "nearest_vacancy_A": 6.2}, {"what": "cation vacancy", "bonded_sites": ["O", "O", "O", "O", "O", "O", "O", "O"], "nearest_dopant_A": 3.6, "nearest_vacancy_A": 6.2}], "effective_polar_frequency_per_cm": 259, "ions'_part_of_the_permittivity_33": {"linear": 20.1, "between fields of ±1 MV/cm": 20.1}}}, "monoclinic (P2₁/c)": {"mean_static_permittivity": {"r²SCAN+rVV10": 20.5, "r²SCAN": 20.7, "PBEsol": 21.8, "LDA": 20.3, "HSE06": 20.1}, "static_permittivity's_principal_values": {"r²SCAN+rVV10": [16.5, 22.5, 22.7], "r²SCAN": [16.9, 21.8, 23.4], "PBEsol": [17.4, 23.7, 24.4], "LDA": [16.7, 22.0, 22.4], "HSE06": [16.8, 20.5, 23.1]}, "mean_optical_permittivity": {"r²SCAN+rVV10": 4.98, "r²SCAN": 4.91, "PBEsol": 5.43, "LDA": 5.5, "HSE06": 4.47}, "Hill_bulk_and_shear_moduli_GPa": {"r²SCAN+rVV10": [143, 77]}, "gap_eV": {"r²SCAN+rVV10": 2.04, "r²SCAN": 2.12, "PBEsol": 1.78, "LDA": 1.68, "HSE06": 3.53}, "lattice_constants_A": {"r²SCAN+rVV10": [5.298, 5.069, 5.18], "r²SCAN": [5.341, 5.096, 5.179], "PBEsol": [5.3, 5.073, 5.17], "LDA": [5.234, 5.027, 5.134], "HSE06": [5.371, 5.106, 5.153]}, "what_explains_them_in_r²SCAN+rVV10": {"angles_deg": [90.0, 90.0, 98.6], "volume_per_cation_site_A3": 34.39, "density_g_per_cm3": 7.284, "by_element": {"Mo": {"coordination": 4.5, "bond_A": 1.852, "bader_charge_e": 2.82, "mean_born_charge_e": 5.94, "shift_against_O_pm_per_MV_per_cm": 0.65}, "Hf": {"coordination": 6.6, "bond_A": 2.122, "bader_charge_e": 2.72, "mean_born_charge_e": 5.33, "shift_against_O_pm_per_MV_per_cm": 0.64}, "Zr": {"coordination": 6.6, "bond_A": 2.129, "bader_charge_e": 2.68, "mean_born_charge_e": 5.34, "shift_against_O_pm_per_MV_per_cm": 0.64}, "O": {"coordination": 2.9, "bond_A": 2.071, "bader_charge_e": -1.27, "mean_born_charge_e": -2.54}}, "largest_shear_stress_that_the_held_shape_leaves_GPa": 1.0, "vacancies'_and_guest_anions'_sites": [{"what": "cation vacancy", "bonded_sites": ["O", "O", "O", "O", "O", "O", "O"], "nearest_dopant_A": 3.3, "nearest_vacancy_A": 3.9}, {"what": "cation vacancy", "bonded_sites": ["O", "O", "O", "O", "O", "O", "O"], "nearest_dopant_A": 3.3, "nearest_vacancy_A": 3.9}], "effective_polar_frequency_per_cm": 334, "ions'_part_of_the_permittivity_33": {"linear": 17.5, "between fields of ±1 MV/cm": 17.5}}}}, "changes": {"from": "Hf0.5Zr0.5O2, stress-free", "the polar phase's mean static permittivity": {"r²SCAN+rVV10": 4.9, "r²SCAN": 5.0, "PBEsol": 4.8, "LDA": 3.7, "methods_agree_on_the_sign": "yes"}, "the polar phase's e33, in C/m²": {"r²SCAN+rVV10": 0.31, "r²SCAN": 0.11, "PBEsol": 0.49, "LDA": -0.87, "methods_agree_on_the_sign": "no"}, "the polar phase's d33 with its plane clamped, in pm/V": {"r²SCAN+rVV10": -0.06, "r²SCAN": -1.24, "PBEsol": 0.81, "LDA": -6.2, "methods_agree_on_the_sign": "no"}, "the tetragonal phase's mean static permittivity": {"r²SCAN+rVV10": -28.3, "r²SCAN": -45.8, "PBEsol": -30.8, "LDA": -13.8, "HSE06": -32.1, "methods_agree_on_the_sign": "yes"}, "the monoclinic phase's mean static permittivity": {"r²SCAN+rVV10": 2.0, "r²SCAN": 1.9, "PBEsol": 2.4, "LDA": 1.8, "HSE06": 2.0, "methods_agree_on_the_sign": "yes"}}, "r²SCAN+rVV10_structure_of_the_polar_phase": {"cell_A": [[10.807, 0.0, 0.0], [0.0, 9.977, 0.0], [0.0, 0.0, 10.177]], "fractional_positions": {"Mo": "0.9698 0.0006 0.9842; 0.7937 0.4872 0.7400; 0.4533 0.5157 0.5026; 0.5340 0.2575 0.2653", "Hf": "0.9733 0.9945 0.4979; 0.0374 0.7592 0.2425; 0.9957 0.4915 0.5060; 0.7340 0.7631 0.5013; 0.7418 0.2595 0.5160; 0.5293 0.7599 0.2499; 0.4676 0.4967 0.0042; 0.5208 0.2609 0.7628; 0.2821 0.9935 0.2346; 0.2445 0.7330 0.9828; 0.2242 0.7820 0.5030; 0.2221 0.2457 0.9761", "Zr": "0.0057 0.7637 0.7473; 0.9930 0.4811 0.9960; 0.0207 0.2487 0.2619; 0.7445 0.9801 0.7536; 0.7655 0.9933 0.2516; 0.7227 0.7401 0.9864; 0.7891 0.5067 0.2497; 0.7341 0.2614 0.0130; 0.4896 0.0005 0.9821; 0.4824 0.9838 0.5217; 0.2631 0.9928 0.7524; 0.2610 0.4935 0.7562; 0.2547 0.4866 0.2585; 0.2171 0.2505 0.5010", "O": "0.8522 0.8421 0.8726; 0.8742 0.8573 0.6259; 0.8576 0.8580 0.3766; 0.9262 0.8767 0.1196; 0.9408 0.5837 0.8143; 0.8232 0.5984 0.5850; 0.9450 0.6016 0.3277; 0.8336 0.5969 0.0745; 0.8389 0.3778 0.8829; 0.8922 0.3688 0.6271; 0.8589 0.3640 0.3825; 0.9033 0.3466 0.1239; 0.9122 0.0812 0.8426; 0.8163 0.0928 0.5815; 0.9267 0.0851 0.3142; 0.8154 0.0837 0.0701; 0.6170 0.8856 0.8872; 0.6313 0.8839 0.6218; 0.6099 0.8949 0.3792; 0.6740 0.8566 0.1405; 0.6935 0.6064 0.8193; 0.5756 0.6177 0.5516; 0.6870 0.6517 0.3318; 0.5749 0.6383 0.0831; 0.5900 0.3698 0.9199; 0.6677 0.3779 0.6712; 0.5809 0.3693 0.4094; 0.6639 0.3731 0.1676; 0.6673 0.1444 0.8503; 0.5756 0.1539 0.5931; 0.6878 0.1619 0.3385; 0.5794 0.1456 0.1140; 0.3381 0.8867 0.9048; 0.3638 0.8630 0.6243; 0.3648 0.8697 0.3771; 0.4324 0.8871 0.1383; 0.3869 0.6081 0.8694; 0.3223 0.6088 0.5705; 0.4367 0.5937 0.3369; 0.3241 0.5958 0.1056; 0.3598 0.3490 0.8834; 0.4181 0.3924 0.6428; 0.3395 0.3816 0.4054; 0.4241 0.3595 0.1666; 0.4279 0.0961 0.8161; 0.3220 0.1069 0.5793; 0.4440 0.1250 0.3356; 0.3263 0.1086 0.0717; 0.0865 0.8913 0.8992; 0.1175 0.9127 0.6323; 0.1101 0.8975 0.3777; 0.1846 0.8580 0.1381; 0.1731 0.6743 0.8053; 0.0660 0.6702 0.5704; 0.1887 0.6568 0.3369; 0.0801 0.6420 0.0744; 0.1309 0.4146 0.8808; 0.1519 0.4109 0.6107; 0.1034 0.3979 0.3679; 0.1467 0.3685 0.1251; 0.1720 0.1488 0.8197; 0.0495 0.1735 0.5096; 0.1945 0.1593 0.3062; 0.0631 0.1240 0.0679"}}, "notes_on_the_results": {"doubts": ["In r²SCAN the polar cell lies 27% of the way from the pure phase to the monoclinic phase, so its piezoelectric constants can be far from an undistorted one's.", "The polar phase's softest strain has a modulus of 22 GPa in r²SCAN+rVV10, 4 GPa in r²SCAN, 20 GPa in PBEsol and 46 GPa in LDA, so the constants d that involve it are uncertain.", "The methods disagree widely on the polar phase's e33, in C/m²: from -2.48 to -0.95.", "In every method the tetragonal cell has distorted with the cell's own period, and only 27 to 46% of the Hf and Zr that could have eight bonds keep them. That can halve its permittivity."]}, "run_times": ["one phase's search with PET-MAD, and its r²SCAN+rVV10 relaxations in our DFT code, 6 runs (94 atoms): 542 to 2,644 s each on 8 vCPUs (AMD EPYC).", "r²SCAN+rVV10 relaxations and responses to fields and strains, for 3 phases, in our DFT code (94 atoms): 4,962 s on 16 vCPUs (AMD EPYC).", "the phases relaxed again in r²SCAN, in our DFT code, with steps from PET-MAD (94 atoms): 267 s on 8 vCPUs (AMD EPYC).", "r²SCAN relaxations and responses to fields and strains, for 3 phases, in our DFT code (94 atoms): 2,561 s on 16 vCPUs (AMD EPYC).", "the phases relaxed again in PBEsol, in our DFT code, with steps from PET-MAD (94 atoms): 207 s on 8 vCPUs (AMD EPYC).", "PBEsol relaxations and responses to fields and strains, for 3 phases, in our DFT code (94 atoms): 2,715 s on 16 vCPUs (Intel Xeon).", "the phases relaxed again in LDA, in our DFT code, with steps from PET-MAD (94 atoms): 362 s on 8 vCPUs (AMD EPYC).", "LDA relaxations and responses to fields and strains, for 3 phases, in our DFT code (94 atoms): 1,570 s on 16 vCPUs (Intel Xeon).", "HSE06 relaxations and responses to fields and strains, for 3 phases, in our DFT code (94 atoms): 602 s on one H200."]}